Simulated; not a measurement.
{"formula": "BiVO2(SeO3)2", "space_group": "P2_1/c", "property": "relaxed structure and ground state", "method": {"name": "r²SCAN0", "program": "dft", "in_general": "The crystal is relaxed with density functional theory in a plane-wave PAW code, using r²SCAN0, a hybrid of r²SCAN with a quarter of exact exchange, with spin. DFT starts from a learned potential's guess (PET-MAD or PET-OMat) where that lies near the starting structure, and from the starting structure too where the guess goes far. A few collinear magnetic orders are tried wherever a moment survives, and the relaxation keeps the starting symmetry unless such an order lowers it. All this is at 0 K, for perfectly ordered crystals, without zero-point energy, spin–orbit coupling, a Hubbard U or long-range dispersion forces. Here r²SCAN relaxes each crystal first and searches its magnetic orders. r²SCAN0 then relaxes it again on a coarser k-mesh, and its energy is corrected to the usual mesh by the change that r²SCAN shows between the two. In HSE06, where we tested it, that leaves an error of about 2 meV per atom in an insulator, and up to 20 in a metal. Where both functionals give a crystal no moments and a gap of over 0.15 eV, and r²SCAN shows that the coarser mesh displaces its structure, that is corrected in the same way.", "caveats": ["Here k is in the reciprocal axes of the conventional cell. r²SCAN0 is meant for wide gaps. In our tests, those that it put under 5 eV were 0.8 eV too wide on average.", "Spin–orbit coupling, which is left out, may narrow this gap. In our tests on 266 insulators with bismuth, pooled over methods from PBE and r²SCAN to hybrids and G₀W₀, it took 0.45 eV off the gap in the median, and up to 1.7."]}, "values": {"volume_Å3_per_atom": 13.64, "density_g_per_cm3": 5.54, "band_gap_eV": 4.63, "least_direct_gap_eV": 4.85, "magnetic_order": "none"}, "structure": {"cell": {"a": 6.797, "b": 7.091, "c": 27.178, "beta": 90.15}, "sites": [["Bi", "4e", 0.0753, 0.2309, 0.2885], ["Bi", "4e", 0.3827, 0.7255, 0.3195], ["V", "4e", 0.3693, 0.0403, 0.5563], ["V", "4e", 0.3957, 0.5233, 0.5585], ["Se", "4e", 0.0193, 0.2495, 0.4248], ["Se", "4e", 0.1103, 0.2333, 0.1684], ["Se", "4e", 0.2105, 0.7494, 0.9569], ["Se", "4e", 0.4583, 0.7333, 0.1829], ["O", "4e", 0.0081, 0.5902, 0.8022], ["O", "4e", 0.027, 0.5645, 0.3042], ["O", "4e", 0.034, 0.737, 0.135], ["O", "4e", 0.1084, 0.5638, 0.0529], ["O", "4e", 0.1147, 0.5612, 0.557], ["O", "4e", 0.2035, 0.7442, 0.3967], ["O", "4e", 0.3056, 0.2483, 0.0379], ["O", "4e", 0.3076, 0.2195, 0.2067], ["O", "4e", 0.3117, 0.7293, 0.2324], ["O", "4e", 0.3618, 0.5625, 0.4714], ["O", "4e", 0.3645, 0.5611, 0.9685], ["O", "4e", 0.3716, 0.0631, 0.3058], ["O", "4e", 0.3743, 0.0959, 0.803], ["O", "4e", 0.4083, 0.0691, 0.6136], ["O", "4e", 0.4333, 0.041, 0.1144], ["O", "4e", 0.4411, 0.7497, 0.5585]], "relaxed_in": "r²SCAN0", "starting_structure": "a measured one from the Crystallography Open Database", "before_relaxation": {"space_group": "P2_1/c", "cell": {"a": 6.782, "b": 7.176, "c": 27.047, "beta": 90.3}, "sites": [["Bi", "4e", 0.0743, 0.2338, 0.289], ["Bi", "4e", 0.3823, 0.7316, 0.3182], ["V", "4e", 0.3599, 0.0396, 0.5529], ["V", "4e", 0.387, 0.5223, 0.5569], ["Se", "4e", 0.0298, 0.249, 0.4252], ["Se", "4e", 0.1079, 0.2353, 0.1683], ["Se", "4e", 0.2087, 0.7496, 0.9566], ["Se", "4e", 0.4562, 0.7366, 0.1801], ["O", "4e", 0.0179, 0.5936, 0.8022], ["O", "4e", 0.0274, 0.5639, 0.3044], ["O", "4e", 0.0385, 0.7354, 0.1347], ["O", "4e", 0.0947, 0.5642, 0.0505], ["O", "4e", 0.1004, 0.5615, 0.5552], ["O", "4e", 0.209, 0.747, 0.3954], ["O", "4e", 0.2946, 0.2479, 0.0342], ["O", "4e", 0.3042, 0.2288, 0.2076], ["O", "4e", 0.3075, 0.7336, 0.2304], ["O", "4e", 0.3613, 0.5626, 0.4719], ["O", "4e", 0.3646, 0.5622, 0.9705], ["O", "4e", 0.3732, 0.0655, 0.3074], ["O", "4e", 0.3741, 0.0946, 0.8054], ["O", "4e", 0.3984, 0.0696, 0.612], ["O", "4e", 0.4186, 0.0487, 0.114], ["O", "4e", 0.4385, 0.7485, 0.5601]]}}, "measured": ["The calculation began from the structure of COD 4315916 (Li et al., Inorganic Chemistry, 2010, doi:10.1021/ic100462r)."], "notes_on_the_results": {"notes": ["Relaxed BiVO₂(SeO₃)₂: space group P2_1/c, 96 atoms in the primitive cell, 13.64 Å³ per atom, 5.54 g/cm³", "Neighbours: Bi1 and Bi2 have 9 O at 2.21 to 2.90 Å. V1 and V2 have 6 O (2 at 1.59 to 1.64, 3 at 1.92 to 2.12 and 1 at 2.39 to 2.49 Å, the nearest two 103 to 104° apart) [VO₆ octahedron, uneven bonds, angles 72 to 104°]. Se1, Se2, Se3 and Se4 have 3 O at 1.64 to 1.73 Å [SeO₃ trigonal pyramid]. O1 has 1 Se at 1.69 Å and 3 Bi (1 at 2.35, 1 at 2.83 and 1 at 2.90 Å). O2 has 1 Se at 1.69 Å and 3 Bi (1 at 2.43, 1 at 2.70 and 1 at 2.87 Å). O3 and O6 have 1 Se at 1.64 to 1.67 Å and 1 Bi at 2.21 to 2.43 Å (Se–O–Bi 148°). O4 and O5 have 1 Se at 1.69 to 1.70 Å and 1 V at 1.92 to 1.93 Å (Se–O–V 130 to 139°). O7 and O16 have 2 V (1 at 1.63 to 1.64 and 1 at 2.10 to 2.12 Å) (133 to 156° apart). O8 has 1 Se at 1.70 Å and 2 Bi at 2.22 and 2.73 Å. O9, O12 and O13 have 1 Se at 1.68 to 1.70 Å and 2 Bi at 2.32 to 2.69 Å. O10 and O11 have 1 Se at 1.72 to 1.73 Å and 2 V (1 at 1.94 and 1 at 2.39 to 2.49 Å). O14 and O15 have 1 V at 1.59 to 1.61 Å and 1 Bi at 2.55 to 2.73 Å (V–O–Bi 144 to 153°). The shortest V–V distance is 3.43 Å.", "The strongest bonds, judged by their lengths, form a three-dimensional network, which would be layers without the V–O bonds of 2.39 Å or more.", "DFT ends in this structure both from the starting structure and from a learned potential's guess. Those two relaxations were in r²SCAN, from whose result r²SCAN0 went on.", "Formation energy: −1.389 eV per atom, from rhombohedral Bi (space group R-3m), bcc V (space group Im-3m), trigonal Se (space group P3_121) and O₂ molecules.", "Magnetism: no moments.", "r²SCAN had relaxed the crystal to 13.87 Å³ per atom.", "Band gap (r²SCAN0): 4.63 eV, indirect, from a point near k = (0.5, 0.47, −0.17) to Γ. The least direct gap is 4.85 eV, at the zone-boundary point k = (0.5, 0, 0). Spin–orbit coupling, which is left out, may narrow this gap. In our tests on 266 insulators with bismuth, pooled over methods from PBE and r²SCAN to hybrids and G₀W₀, it took 0.45 eV off the gap in the median, and up to 1.7. On this structure r²SCAN's gap is 2.76 eV, and its least direct gap is 2.94 eV. Here k is in the reciprocal axes of the conventional cell. r²SCAN0 is meant for wide gaps. In our tests, those that it put under 5 eV were 0.8 eV too wide on average."]}, "run_times": {"this_calculation": ["The learned potential PET-OMat, first guess at the structure, which DFT may not use (96 atoms): 28 s on 4 vCPUs (Intel Xeon).", "r²SCAN single point, 5 runs (96 atoms): from 20 s (4 k-points) to 61 s (12 k-points, spin-polarised) on 16 vCPUs, summing to 3.8 min.", "r²SCAN relaxation, 2 runs (96 atoms): 47 s (9 k-points, 9 steps) and 92 s (12 k-points, 10 steps) on 16 vCPUs (AMD EPYC).", "r²SCAN0 relaxation (96 atoms, 4 k-points, 11 steps): 8.1 min on 32 vCPUs (AMD EPYC).", "r²SCAN single point with band energies, 3 runs (96 atoms, 12 k-points): from 39 s (bands at 8 k-points) to 2.0 min (bands at 33 k-points) on 16 vCPUs, summing to 4.2 min.", "r²SCAN0 single point with band energies (96 atoms, 9 k-points, bands at 2 k-points): 3.9 min on 32 vCPUs (Intel Xeon).", "Together these used 9.1 vCPU-hours."]}}